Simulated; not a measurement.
{"formula": "EuBS3O12", "space_group": "C2/c", "property": "relaxed structure and formation energy", "method": {"name": "r²SCAN", "program": "dft", "known_error": "On oxides and halides in our tests, it missed measured formation enthalpies by 0.07 eV per atom and volumes by 1% on average. Its competing phases and elements may have used any of our builds. Put on one zero, their energies agreed within 0.13 meV per atom in nine of ten, but about one magnetic run in fifty ended in another state."}, "notes": ["The hull is built from a list of measured and predicted phases of these elements, in the same method. Most of those were relaxed by a learned potential and then loosely by DFT, which in a few left the potential's cell as it was.", "A label such as S1 counts that element's sites, in the structure's order.", "Our list of phases has no other structure of this formula, so none was compared.", "r²SCAN puts Eu's filled 4f levels too high, which narrows the gap of a compound of divalent Eu or closes it, and its volume can be 5% too small. It also binds trivalent Eu too weakly, by about 0.6 eV for each Eu atom beyond its usual error, in our test against measurement.", "Beside the open 4f shell of trivalent Ce, Eu or Yb, the gap in r²SCAN usually opens at the 4f levels, and was 4 to 8 times too narrow in our tests on five oxides.", "r²SCAN can choose the wrong magnetic order, or give one to a crystal that really has none."], "caution": "Some of these results are doubtful; see the notes after them.", "structure": {"cell": {"a": 13.626, "b": 11.512, "c": 11.149, "beta": 93.5}, "sites": [["Eu", "8f", 0.1871, 0.0493, 0.1559], ["B", "8f", -0.0006, 0.3302, 0.9716], ["S", "8f", 0.0775, 0.1506, 0.4194], ["S", "8f", 0.1275, 0.4862, 0.0769], ["S", "8f", 0.1375, 0.2017, 0.8623], ["O", "8f", 0.0213, 0.1208, 0.1261], ["O", "8f", 0.0338, 0.2489, 0.8836], ["O", "8f", 0.0417, 0.4316, 0.5961], ["O", "8f", 0.0776, 0.2778, 0.4624], ["O", "8f", 0.0795, 0.3673, 0.0604], ["O", "8f", 0.111, 0.0795, 0.5215], ["O", "8f", 0.1202, 0.1089, 0.7753], ["O", "8f", 0.1493, 0.1512, 0.328], ["O", "8f", 0.1766, 0.4821, 0.4708], ["O", "8f", 0.1812, 0.16, 0.9769], ["O", "8f", 0.186, 0.4796, 0.1881], ["O", "8f", 0.1938, 0.2973, 0.8152]], "relaxed_in": "r²SCAN", "before_relaxation": {"source": "a measured one from the Crystallography Open Database", "space_group": "C2/c", "cell": {"a": 13.602, "b": 11.47, "c": 11.05, "beta": 93.47}, "sites": [["Eu", "8f", 0.1878, 0.0484, 0.1555], ["B", "8f", 0.0006, 0.33, 0.9729], ["S", "8f", 0.0776, 0.1496, 0.4194], ["S", "8f", 0.1279, 0.4872, 0.077], ["S", "8f", 0.1379, 0.2018, 0.8612], ["O", "8f", 0.0202, 0.115, 0.121], ["O", "8f", 0.0339, 0.2495, 0.8825], ["O", "8f", 0.0419, 0.4311, 0.5961], ["O", "8f", 0.0748, 0.2772, 0.4596], ["O", "8f", 0.0813, 0.3679, 0.0607], ["O", "8f", 0.1154, 0.084, 0.5233], ["O", "8f", 0.1211, 0.1105, 0.772], ["O", "8f", 0.1471, 0.1509, 0.3257], ["O", "8f", 0.1765, 0.4812, 0.4708], ["O", "8f", 0.1798, 0.1576, 0.9756], ["O", "8f", 0.1865, 0.4821, 0.1887], ["O", "8f", 0.1959, 0.2983, 0.8169]]}}, "values": {"formation_energy_eV_per_atom": -1.888, "energy_above_hull_meV_per_atom": 0, "cohesive_energy_eV_per_atom": 4.91, "band_gap_eV": 0.29, "gap_is_direct": false, "least_direct_gap_eV": 0.32, "density_g_per_cm3": 3.43, "volume_Å3_per_atom": 12.84, "magnetic_order": "ferromagnetic", "kind_of_order_is_decided_in_this_method": false, "net_moment_μB_per_formula_unit": 6.0, "dimensions_of_bonding": 3, "is_polar": false, "nearest_neighbours_Å": {"S–O": 1.43, "B–O": 1.45, "Eu–O": 2.31}, "neighbours": {"Eu": "8 O at 2.31 to 2.52 Å [EuO₈ square antiprism]", "B": "4 O (2 at 1.45, 1 at 1.48 and 1 at 1.49 Å)", "S1, S2 and S3": "4 O at 1.43 to 1.55 Å", "O1, O6, O7, O8, O9, O10, O11 and O12": "1 S at 1.43 to 1.46 Å and 1 Eu at 2.31 to 2.52 Å", "O2, O3, O4 and O5": "1 B at 1.45 to 1.49 Å and 1 S at 1.52 to 1.55 Å (B–O–S 125 to 133°)"}, "lowest_mixture_of_other_formulas": [{"formula": "Eu2(SO4)3", "space_group": "C2/c", "share_of_atoms": 0.5, "formation_energy_eV_per_atom": -2.111, "structure_is_by_analogy": true}, {"formula": "B2S2O9", "space_group": "C2", "share_of_atoms": 0.382, "formation_energy_eV_per_atom": -1.733, "structure_is_from": "the Materials Project"}, {"formula": "SO3", "space_group": "P2_1/c", "share_of_atoms": 0.118, "formation_energy_eV_per_atom": -1.117, "structure_is_from": "the Materials Project"}], "energy_above_that_mixture_meV_per_atom": -38}, "measured": ["Measured at 300 K: a = 13.602 Å, b = 11.470 Å, c = 11.050 Å and β = 93.47° (Netzsch et al., Dalton Transactions, 2019; COD 7049231). The relaxed volume is 1.4% larger. In the measured cell, the relaxed fractional coordinates put every atom within 0.09 Å of its measured place.", "Measured: volume 12.65 Å³/atom (300 K, diffraction)."], "notes_on_the_results": {"notes": ["DFT reaches this structure both by itself and after a learned potential has taken the relaxation's first steps. No distortion of lower symmetry was looked for, except any that an order of spins or orbitals brings, so the crystal may be unstable against one.", "Its formula gives only the ratio of its atoms. Judged by their distances, some form B2S6O24 groups.", "Through its 8 O, Eu shares corners with 8 S. Through its 4 O, B shares corners with 4 S. Through their 4 O, S1 and S3 each share corners with 3 Eu and 1 B. Through its 4 O, S2 shares corners with 2 Eu and 2 B.", "The formation energy is relative to distorted bcc Eu (antiferromagnetic in r²SCAN), α-rhombohedral B, orthorhombic S₈ and O₂ molecules.", "The relaxed crystal is itself among the listed phases, and the Materials Project or the COD lists a sample in its space group.", "Its Eu has a moment of about 6 μB, which marks it as trivalent, or nearly so. The real trivalent ion has no moment in its ground state, since its orbital moment, which is left out here, cancels its spin. r²SCAN also puts its one empty majority-spin 4f level at or just above the Fermi level, which closes any real gap or makes it far too narrow.", "The magnetic order is undecided, since the lowest states are too close to rank with confidence.", "The band gap is indirect, from the zone-boundary point k = (0.5, 0.5, 0) to the zone-boundary point k = (1, 0, 0). Both edges of the gap belong to the majority spin. The least direct gap within one spin lies at Γ. Here k is in the reciprocal axes of the conventional cell."]}, "run_times": {"relaxation_and_ground_state": ["The learned potential PET-OMat, first guess at the structure, which DFT may not use (68 atoms): 19 s on 4 vCPUs (AMD EPYC).", "r²SCAN single point, 18 runs (spin-polarised): from 23 s (68 atoms, 16 k-points, light settings) to 3.4 min (136 atoms, 24 k-points) on 16 vCPUs, summing to 19 min.", "r²SCAN relaxation, 2 runs (68 atoms, spin-polarised, 8 steps): 75 s (16 k-points) and 98 s (24 k-points) on 16 vCPUs (AMD EPYC).", "r²SCAN single point with band energies, 2 runs (68 atoms, 48 k-points, spin-polarised): 99 s (bands at 36 k-points) and 2.4 min (bands at 79 k-points) on 16 vCPUs (AMD EPYC).", "Together these used 6.9 vCPU-hours."]}}